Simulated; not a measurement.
{"formula": "La2Pd3PtGa2", "space_group": "P3m1", "property": "electric field gradients and quadrupole couplings", "method": {"name": "r²SCAN", "program": "our DFT code", "known_error": "These runs use's own PAW data, which differ from the ground state's."}, "notes": ["The gradients are for atoms at rest. Vzz is the tensor's principal value of largest size. A coupling is the size of eQVzz/h, for the isotope's tabulated quadrupole moment Q (Stone, IAEA, INDC(NDS)-0833, 2021). A site's number counts its element's sites in the structure's order.", "Spin–orbit coupling is left out, which can move the gradients at and beside Pt. In our tests it moved some heavy elements' by next to nothing, and Bi's in Bi₂Se₃ by over half.", "We haven't compared a gradient at Pt with measurement, so the known error doesn't cover it."], "values": {"sites": {"La1": {"Vzz_1e21_V_per_m2": -9.92, "asymmetry": 0.0, "isotope": "139La", "quadrupole_coupling_size_MHz": 49.4, "highest_NQR_line_MHz": 10.6}, "La2": {"Vzz_1e21_V_per_m2": -9.51, "asymmetry": 0.0, "isotope": "139La", "quadrupole_coupling_size_MHz": 47.4, "highest_NQR_line_MHz": 10.2}, "Pd1": {"Vzz_1e21_V_per_m2": 6.11, "asymmetry": 0.0, "isotope": "105Pd", "quadrupole_coupling_size_MHz": 97.6, "highest_NQR_line_MHz": 29.3}, "Pd2": {"Vzz_1e21_V_per_m2": 7.23, "asymmetry": 0.0, "isotope": "105Pd", "quadrupole_coupling_size_MHz": 115, "highest_NQR_line_MHz": 34.6}, "Pd3": {"Vzz_1e21_V_per_m2": 9.3, "asymmetry": 0.0, "isotope": "105Pd", "quadrupole_coupling_size_MHz": 148, "highest_NQR_line_MHz": 44.5}, "Pt": {"Vzz_1e21_V_per_m2": 20.7, "asymmetry": 0.0, "Vzz_axis": "along c"}, "Ga1": {"Vzz_1e21_V_per_m2": 9.07, "asymmetry": 0.0, "isotope": "69Ga", "quadrupole_coupling_size_MHz": 37.5, "highest_NQR_line_MHz": 18.7}, "Ga2": {"Vzz_1e21_V_per_m2": 10.8, "asymmetry": 0.0, "isotope": "69Ga", "quadrupole_coupling_size_MHz": 44.8, "highest_NQR_line_MHz": 22.4}}}, "structure": {"cell": {"a": 4.425, "c": 9.732}, "sites": [["La", "1a", 0, 0, 0], ["La", "1b", "1/3", "2/3", 0.494], ["Pd", "1a", 0, 0, 0.3202], ["Pd", "1a", 0, 0, 0.6784], ["Pd", "1b", "1/3", "2/3", 0.806], ["Pt", "1b", "1/3", "2/3", 0.1794], ["Ga", "1c", "2/3", "1/3", 0.2412], ["Ga", "1c", "2/3", "1/3", 0.745]], "relaxed_in": "r²SCAN", "starting_structure": "a calculated one from the Open Quantum Materials Database"}, "ground_state": {"method": "r²SCAN", "program": "our DFT code", "energy_above_hull_meV_per_atom": 36, "magnetic_order": "none"}, "notes_on_the_results": {"notes": ["By Löwdin's projections in our DFT code, Pt's d orbitals hold 9.00 electrons, and dxy + dx²−y² − (dxz + dyz)/2 − dz² is −0.08, with z along the axis of Vzz. These counts move charge from anions to cations, so they compare only between sites with like neighbours, and to about 0.03 electron. A positive imbalance makes Vzz more positive, but uneven p orbitals, which aren't counted, often outweigh it.", "The gradient at Pd1, Pd2, Pd3 and Pt is what is left of large parts that cancel. In our repeats of gradients over 0.3 × 10²¹ V/m² that passed our other checks, our DFT code's and VASP's sizes differed by over a quarter at 3 of 36 sites of Pd.", "At La1, La2, Pd1, Pd2, Pd3, Ga1 and Ga2, a coarser mesh of k-points may change the gradient by up to a quarter, or by 0.04 × 10²¹ V/m² where it is small."]}, "run_times": {"this_property": ["Our DFT code, r²SCAN single point with electric field gradients (8 atoms, 3,087 k-points): 7.0 min on 4 vCPUs (Intel Xeon).", "Our DFT code, r²SCAN single point with electric field gradients on a coarser k-mesh as a check (8 atoms, 1,575 k-points): 2.2 min on 4 vCPUs (Intel Xeon).", "Our DFT code, r²SCAN single point (8 atoms, 605 k-points): 32 s on 4 vCPUs (AMD EPYC).", "Together these used 39 vCPU-minutes."]}}